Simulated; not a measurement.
{"formula": "Ni4Pt15Cu", "space_group": "P4/mmm", "property": "magnetic ground state among collinear orders", "method": {"name": "r²SCAN", "program": "dft", "known_error": "On metals of V to Ni other than oxides and halides in our tests, it told rightly whether a magnet has a net moment or is an antiferromagnet in 82 of 96, made strong magnets' net moments 14% too large on average, and gave moments to 13 of 22 that have no magnetic order. Its competing phases and elements may have used any of our builds. Put on one zero, their energies agreed within 0.13 meV per atom in nine of ten, but about one magnetic run in fifty ended in another state."}, "notes": ["The moments are spins alone, and a site's is that within a sphere whose radius is about 0.4 of its atom's shortest bond.", "A label such as Ni1 counts that element's sites, in the structure's order.", "The values with spin–orbit coupling rest on a further run, with no atom moved and the spins started along c. All the others leave it out.", "Plain r²SCAN's moments in the antiferromagnetic metals that we tested were about right where the measured ones are large, but 1 to 2 μB too high where those are about 2 μB or less. Plain r²SCAN also gives moments, small or large, to many metals that have no magnetic order."], "caution": "Some of these results are doubtful; see the notes after them.", "structure": {"cell": {"a": 3.854, "c": 19.272}, "sites": [["Ni", "2g", 0, 0, 0.2014], ["Ni", "2g", 0, 0, 0.3999], ["Pt", "1c", 0.5, 0.5, 0], ["Pt", "2e", 0, 0.5, 0.5], ["Pt", "2h", 0.5, 0.5, 0.2002], ["Pt", "2h", 0.5, 0.5, 0.4001], ["Pt", "4i", 0, 0.5, 0.1008], ["Pt", "4i", 0, 0.5, 0.3], ["Cu", "1a", 0, 0, 0]], "relaxed_in": "r²SCAN", "starting_structure": "a calculated one from the Alexandria database"}, "values": {"magnetic_order": "antiferromagnetic", "kind_of_order_is_decided_in_this_method": true, "net_moment_μB_per_formula_unit": 0.0, "site_moments_μB": {"Ni1": [1.07, -1.07], "Ni2": [1.08, -1.08]}, "with_spin_orbit": {"sizes_of_spin_moments_μB": {"Ni": 1.03}}, "without_it_on_the_same_k_points": {"sizes_of_spin_moments_μB": {"Ni": 1.07}}, "list_of_orders": [{"order": "the ground state's order (spins opposed in all of the Ni1–Ni2 pairs at 3.83 Å, all of the Ni1–Ni1 pairs at 3.85 Å, all of the Ni2–Ni2 pairs at 3.85 Å and all of the Ni1–Ni1 pairs at 7.76 Å)", "energy_meV_per_magnetic_atom": -17.5}, {"order": "spins opposed in all of the Ni1–Ni2 pairs at 3.83 Å, all of the Ni1–Ni1 pairs at 3.85 Å, all of the Ni2–Ni2 pairs at 3.85 Å and none of the Ni1–Ni1 pairs at 7.76 Å", "energy_meV_per_magnetic_atom": -11.6}, {"order": "spins opposed in all of the Ni1–Ni2 pairs at 3.83 Å, all of the Ni1–Ni1 pairs at 3.85 Å, 4/5 of the Ni2–Ni2 pairs at 3.85 Å and none of the Ni1–Ni1 pairs at 7.76 Å", "energy_meV_per_magnetic_atom": -3.1}, {"order": "parallel spins", "energy_meV_per_magnetic_atom": 0}]}, "ground_state": {"method": "r²SCAN", "program": "dft", "energy_above_hull_meV_per_atom": 13}, "notes_on_the_results": {"notes": ["By their coarse meshes of k-points, the list's energies can be several meV off.", "Spins are opposed in all of the Ni1–Ni2 pairs at 3.83 Å and in all of the Ni1–Ni1 pairs at 3.85 Å.", "This is the lowest state found from 27 collinear starts. The list's distances and energies, per Ni, are from rougher runs with fewer k-points, on the structure relaxed from parallel spins. With the full k-points, and relaxed only where that promised a gain, this state lies 18.1 meV per Ni below parallel spins. Relaxing this order promised next to no gain, so its structure is the one to which the parallel start relaxed. The list leaves out further states, from +5.1 up."]}}